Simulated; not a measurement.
{"formula": "SrZnAsF", "space_group": "P4/nmm", "property": "point defect", "of": {"defect": "La on Sr's site"}, "method": {"name": "HSE06 supercell at one k-point, with the atoms held where r²SCAN left them after a search in PBEsol, and corrected for its size", "program": "VASP 6.6.1, with our DFT code for the band gap and the permittivities, and pydefect 0.10.1 for the correction", "known_error": "Twenty donors' levels were 0.13 eV from measured ones on average, but the eight deeper than 0.1 eV were 0.3 off and the worst 1.2."}, "notes": ["Charges from +1 to −1 were calculated, in a supercell of 64 atoms whose images lie 11.6 Å apart. There, at one mean-value k-point, away from Γ, VASP relaxed seven defect structures with PBEsol, and then, with r²SCAN, the best at each charge that the defect held. A relaxation stops, often at its first step in the second functional, once it is predicted to gain under 4 meV more in the first or 8 meV in the second, and that gain is counted. One that runs out of steps may have up to 50 meV left. The size correction (after Kumagai and Oba) uses a static permittivity of 13.1 to 17.0 by axis.", "Only the nearest neighbours are listed, so longer bonds may be left out.", "A shallow level's depth isn't the hybrid's own, since the model takes its mass and permittivity from the study in r²SCAN."], "caution": "Some of these results are doubtful; see the notes after them.", "values": {"host_band_gap_eV": 1.5, "stable_charges": [1, 0], "further_charges_may_be_stable": true, "transition_levels": [{"charges": "+1/0", "above_valence_band_eV": 1.49, "below_conduction_band_eV": 0.01, "kind": "shallow donor"}]}, "structure": {"origin_choice": 2, "cell": {"a": 4.099, "c": 9.124}, "sites": [["Sr", "2c", 0.25, 0.25, 0.3468], ["Zn", "2a", 0.75, 0.25, 0], ["As", "2c", 0.25, 0.25, 0.8318], ["F", "2b", 0.75, 0.25, 0.5]], "relaxed_in": "r²SCAN", "starting_structure": "a calculated one from the Materials Project"}, "ground_state": {"method": "r²SCAN", "program": "our DFT code", "energy_above_hull_meV_per_atom": 0, "magnetic_order": "none"}, "notes_on_the_results": {"notes": ["VASP then ran HSE06 on two of the defect's structures and on the perfect cell, with the atoms held. Those are the states that were stable in r²SCAN or might become so, with any other spin that lay lowest in PBEsol but that neither of the two could hold, and the hybrid hasn't tested any other charge. The valence-band top is the perfect cell's highest level, moved by r²SCAN's step from its k-point to the true top, and the gap of 1.5 eV is HSE06's by our DFT code.", "As the Fermi level rises through the gap, the defect's charge goes from +1 to 0. (+1/0) is shallow: no deeper state of its electron was found, and a hydrogen-like model with a calculated band mass of 0.25 free-electron masses binds it by roughly 0.014 eV. No negative state was found to be stable in the gap.", "Counting from the valence-band top, the study from r²SCAN's energies, in the same gap, has (+1/0) shallow, about 0.014 eV from the conduction-band bottom by a hydrogen-like model.", "At a charge of +1, it has 4 F at 2.45 Å and 4 As at 3.22 Å, where Sr had 4 F at 2.48 Å and 4 As at 3.32 Å.", "In HSE06 some of the charge is in a band at a charge of 0, so that state is left out.", "Where La has a partly filled d or f shell, its levels are less sure, since its structures and spins come from semilocal functionals, and a hybrid too can misplace such a shell. At a charge of −1 the extra electrons spread widely from each of the search's usual starting structures that settled in PBEsol, whose conduction band lies too low. So two distorted starting structures were relaxed again at a k-point where that band lies 0.83 eV higher. None gave a settled structure with those electrons localised in the gap. A DX centre isn't ruled out.", "These further numbers aren't settled. A state at a charge of 0 isn't counted, since some of the charge is in a band. If it is counted, then by HSE06's own states, at +1 and 0, (+1/0) lies 0.13 eV inside the conduction band. The energy of so spread an electron depends on the cell. At its one k-point, the perfect crystal's lowest empty level lies 0.47 eV above the conduction-band bottom, and the electron gains up to 0.11 eV by exchange with itself.", "The remaining notes are on the crystal's structure and ground state.", "At its size, the gap in r²SCAN is typically 20 to 40% too narrow, by our tests, and can be under half the real one."]}, "run_times": {"this_property": ["Our DFT code, r²SCAN single point (8 atoms, 64 k-points): 6 s on 4 vCPUs (AMD EPYC).", "Our DFT code, HSE06 single point (8 atoms, 147 k-points): 24 s on 16 vCPUs (AMD EPYC).", "Our DFT code, r²SCAN single point with band energies (8 atoms, 128 k-points, bands at 4 k-points): 12 s on 4 vCPUs (Intel Xeon).", "Our DFT code, r²SCAN DFPT Γ-point phonons, permittivity and Born charges with their ground state (8 atoms, 144 k-points, 1,152-point k-mesh for the density and further k-points of its own for the field's response): 74 s on 16 vCPUs (AMD EPYC).", "pydefect, finite-size charge corrections, 7 runs: 2 to 3 s each on 4 vCPUs, summing to 16 s.", "Its runs, timed or not, include those on the perfect crystal, and the semilocal search for the defect's structures."]}}